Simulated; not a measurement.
{"formula": "YCd4O(BO3)3", "space_group": "Cm", "property": "relaxed structure and ground state", "method": {"name": "r²SCAN", "program": "ABINIT 10.8.3", "in_general": "The crystal is relaxed with density functional theory in ABINIT, a plane-wave PAW code, using r²SCAN, a meta-GGA functional, with spin. DFT starts from a learned potential's guess (PET-MAD or PET-OMat) where that lies near the starting structure, and from the starting structure too where the guess goes far. A few collinear magnetic orders are tried wherever a moment survives, and the relaxation keeps the starting symmetry unless such an order lowers it. All this is at 0 K, for perfectly ordered crystals, without zero-point energy, spin–orbit coupling, a Hubbard U or long-range dispersion forces. ABINIT's PAW files are the JTH set, which was made with PBE.", "caveats": ["With this program's PAW files, the formation energies of some oxides, nitrides and fluorides lay 0.04 to 0.07 eV per atom from another program's in tests."]}, "structure": {"cell": {"a": 7.927, "b": 15.732, "c": 3.489, "beta": 99.97}, "sites": [["Y", "2a", 0.0007, 0, -0.0037], ["Cd", "4b", 0.1399, 0.3882, 0.3344], ["Cd", "4b", 0.2613, 0.1841, 0.634], ["B", "2a", 0.3691, 0, 0.7059], ["B", "4b", 0.4512, 0.3038, 0.0866], ["O", "2a", 0.1947, 0, 0.5835], ["O", "2a", 0.8237, 0, 0.4235], ["O", "4b", 0.0879, 0.1416, 0.0685], ["O", "4b", 0.2901, 0.324, 0.8915], ["O", "4b", 0.4554, 0.0763, 0.7665], ["O", "4b", 0.4759, 0.2323, 0.3126]], "relaxed_in": "r²SCAN", "starting_structure": "a measured one from the Crystallography Open Database", "before_relaxation": {"space_group": "Cm", "cell": {"a": 7.963, "b": 15.793, "c": 3.471, "beta": 100.09}, "sites": [["Y", "2a", 0, 0, 0], ["Cd", "4b", 0.1462, 0.388, 0.3361], ["Cd", "4b", 0.2625, 0.1785, 0.6401], ["B", "2a", 0.374, 0, 0.7052], ["B", "4b", 0.449, 0.302, 0.0752], ["O", "2a", 0.2026, 0, 0.5902], ["O", "2a", 0.8226, 0, 0.4242], ["O", "4b", 0.0844, 0.1422, 0.0782], ["O", "4b", 0.2881, 0.3209, 0.8862], ["O", "4b", 0.4615, 0.0763, 0.7642], ["O", "4b", 0.4723, 0.2302, 0.3012]]}}, "values": {"volume_Å3_per_atom": 11.9, "density_g_per_cm3": 5.66, "formation_energy_eV_per_atom": -2.239, "band_gap_eV": 2.64, "least_direct_gap_eV": 2.79, "magnetic_order": "none"}, "measured": ["Measured at an unlisted temperature: a = 7.963 Å, b = 15.793 Å, c = 3.471 Å and β = 100.09° (Zou et al., Journal of Materials Chemistry, 2012; COD 7208620). The relaxed volume is 0.3% smaller. In the measured cell, the relaxed fractional coordinates put every atom within 0.10 Å of its measured place."], "notes_on_the_results": {"notes": ["Relaxed YCd₄O(BO₃)₃: space group Cm, 18 atoms in the primitive cell, 11.90 Å³ per atom, 5.66 g/cm³", "Neighbours: Y has 6 O at 2.22 to 2.34 Å [YO₆ octahedron, angles 77 to 103°]. Cd1 has 6 O at 2.27 to 2.34 Å [CdO₆ octahedron, angles 79 to 103°]. Cd2 has 7 O (5 at 2.28 to 2.37 and 2 at 2.69 to 2.77 Å) [1 more O at 2.94 Å]. B1 and B2 have 3 O at 1.37 to 1.39 Å. O1 has 1 B at 1.37 Å and 2 Y at 2.28 and 2.34 Å. O2 has 2 Y at 2.22 and 2.23 Å and 2 Cd at 2.27 Å. O3 has 1 B at 1.39 Å, 2 Cd at 2.30 and 2.31 Å and 1 Y at 2.33 Å. O4 and O5 have 1 B at 1.38 Å and 3 Cd at 2.28 to 2.37 Å. O6 has 1 B at 1.37 Å and 4 Cd (2 at 2.29 to 2.32 and 2 at 2.69 to 2.77 Å). The shortest Cd–B distance is 2.74 Å, Cd–Cd 3.46 Å, Y–Y 3.49 Å and Y–Cd 3.72 Å.", "Formation energy: −2.239 eV per atom, from hcp Y (space group P6_3/mmc, ferromagnetic in r²SCAN, unlike the real metal; the moments lower it by about 40 meV per atom), hcp Cd (space group P6_3/mmc), α-rhombohedral B (space group R-3m) and O₂ molecules.", "Magnetism: no moments survive from a start with parallel spins.", "Band gap (r²SCAN): 2.64 eV, indirect, from the zone-boundary point k = (0, 1, 0) to Γ. The least direct gap is 2.79 eV, at Γ. Here k is in the reciprocal axes of the conventional cell."]}, "run_times": {"this_calculation": ["ABINIT, r²SCAN single point, 2 runs (18 atoms): 6.2 min (24 k-points, spin-polarised, light settings) and 12 min (105 k-points) on 16 vCPUs.", "The learned potential PET-OMat, finite-difference Hessian to precondition DFT's relaxation (18 atoms): 11 s on 4 vCPUs (Intel Xeon).", "ABINIT, r²SCAN relaxation (18 atoms, 24 k-points, 2 steps): 5.0 min on 16 vCPUs (Intel Xeon).", "ABINIT, r²SCAN single point with band energies (18 atoms, 48 k-points, bands at 107 k-points): 9.8 min on 16 vCPUs (AMD EPYC).", "Together these used 8.8 vCPU-hours."]}}